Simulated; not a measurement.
{"step": "HI* + O* → OH* + I*", "covered_by": "O*, 12 in the cell, or 11.8 a nm²", "face": "Ru(0001)", "about": "Part of a network of reactions for the thermal atomic layer deposition of Ru on itself. The slab was cut from the crystal at rev-vdW-DF2's lattice (a = 2.711, c = 4.276 Å), and is 6.4 Å thick, with its lowest 50% of atoms held. In rev-vdW-DF2's tests of this slab with Cl, CO and an adatom, a finer k-mesh than the energies' moved an energy of adsorption by up to 0.01 eV (0.5%), a wider cell (where the site was the same) by 0.01 eV (0.6%), and more held layers by 0.07 eV (3.3%), where the percentages are of those energies' mean size.", "method": "Plane-wave PAW DFT in our DFT code. rev-vdW-DF2 made the structures and vibrations, from starts that learned potentials proposed, and r²SCAN+rVV10, optB88-vdW and RPBE are single points on those structures. optB88-vdW is close kin to rev-vdW-DF2, so their agreement shows little. RPBE has no dispersion, so it binds large fragments too weakly, to the slab and to each other. A star marks what is adsorbed. Energies are electronic, with no zero-point energy unless they say so. PET-MAD ran with D3 dispersion. The slab is Ru64, with its lowest 32 atoms held, in a cell of 1.02 nm² by 22.5 Å, with a dipole correction. Its k-mesh is 2×2 shifted for structures and 3×3 shifted for energies, which are extrapolated from a Gaussian smearing of 0.2 eV. Each energy had a search for lower electronic states. rev-vdW-DF2's also tested for a magnet, and the other methods have spin only where it found one. In a bond or a structure the slab's atoms are marked (s) and the layer's (l), and z is from the slab's highest atom under the layer alone. Atoms count as bonded within 1.22 times the sum of their covalent radii plus 0.1 Å, and hollows of different stacking aren't told apart. Wavenumbers are with the slab held still, so by the reduced mass the stretch of a bond to one of its atoms is too low, by up to about half where that atom is much the lighter. The layer is held still too, so the stretch of a heavy atom's bond to one of its light atoms can be several times too low. The layer's copies are spectators, and whatever the equation names is added to them. Every structure has that same count, which stay whole on the slab but are arranged anew, and its energy is taken against the layer alone, as its own search arranged it, which needn't be the lowest way. What is added can squeeze the spectators into the rest of a small cell, which can cost more than on a wide face at this coverage. Only a metal atom that is added, bare or in a complex, may bond to spectators, and not if one of its ligands is their like. Any other bond to one counts as another species, and so as another step. Whether such a layer would form, or last at a process's temperature, isn't tested here. Each reactant and product is at its lowest found, in a cell of its own with the whole layer.", "the_layer_alone_in_rev-vdW-DF2": {"copies_by_their_bonds": {"O to 3 Ru": 12}}, "search": "The learned potential PET-MAD began 18 scans and 40 guesses with the bonds half made, tried tops in 64 further arrangements of the spectators, and refined the lowest. DFT tried 3 of its lowest paths, and a lower one may exist. Moves between sites, of the spectators too, are taken to be faster than the step.", "known_errors": ["Against 15 barriers of small molecules on Ru, Rh, Ir and NiAl, derived from measurements (three are those of functionals that match molecular beams, one of them RPBE), the mean absolute error was 0.41 eV (46% of the mean size) in rev-vdW-DF2, 0.50 (55%) in r²SCAN+rVV10, 0.35 (39%) in optB88-vdW and 0.16 (18%) in RPBE. On average rev-vdW-DF2 put the 7 from the gas 0.56 eV (77%) too low, the 5 splittings on the surface 0.29 eV (31%) too low and the 3 recombinations 0.28 eV (22%) too high. In rev-vdW-DF2, 29 differences between them of over 0.2 eV (0.87 on average) were 58% off, and 86% had the right sign. So rev-vdW-DF2 missed our pass mark (0.2 eV and 25%, with differences under 50% off and 85% right in sign). RPBE met it. Trends between faces are barely tested. No measured case had a halogen, a precursor or a large ligand, or was on Mo or a silicide.", "That check is of clean faces. Among spectators only two values were checked, water's binding among O on Ru and CO's barrier to burning among O on Rh (with 0.44 of a layer, against the measured 0.5), and the mean absolute error was 0.18 eV (20% of the mean size) in rev-vdW-DF2, 0.33 (37%) in r²SCAN+rVV10, 0.18 (21%) in optB88-vdW and 0.27 (30%) in RPBE. These are too few for a pass.", "A lower arrangement may exist. A fragment that is no step's reactant has seldom had such a start.", "Of 161 random states and tops on covered faces, a search twice as long from another seed found one lower by over 0.1 eV for 29 (18%), by 1.12 eV at most, and only a higher one for 25. It found one for 1 of the 2 that had none.", "In 14 random cases with no spin in the narrower cells, VASP's r²SCAN+rVV10 gave the saddles' heights over their two ends within 0.008 eV of this program's on average (1.0% of their mean size), and 0.04 eV at worst."], "outcome": "The top is a saddle that was converged on DFT's forces, with a negative curvature along its mode. DFT relaxations from its two sides gave the structures before and after it. Those could stop at 0.05 eV/Å, so either may be a shelf and no true minimum.", "top_above_the_reactants_eV": {"covered": {"rev-vdW-DF2": 0.34, "r²SCAN+rVV10": 0.38, "optB88-vdW": 0.33, "RPBE": 0.33, "range": "0.05 eV, 14% of their mean size (0.05 eV without RPBE)"}, "clean": {"rev-vdW-DF2": 0.02, "r²SCAN+rVV10": 0.02, "optB88-vdW": 0.02, "RPBE": 0.07}}, "top_above_the_products_eV": {"covered": {"rev-vdW-DF2": 1.51, "r²SCAN+rVV10": 1.71, "optB88-vdW": 1.47, "RPBE": 1.49, "range": "0.24 eV, 16% of their mean size (0.24 eV without RPBE)"}, "clean": {"rev-vdW-DF2": 1.7, "r²SCAN+rVV10": 1.86, "optB88-vdW": 1.64, "RPBE": 1.64}}, "reaction_energy_eV": {"covered": {"rev-vdW-DF2": -1.17, "r²SCAN+rVV10": -1.33, "optB88-vdW": -1.15, "RPBE": -1.16, "range": "0.18 eV, 15% of their mean size (0.18 eV without RPBE)", "signs": "agree"}, "clean": {"rev-vdW-DF2": -1.69, "r²SCAN+rVV10": -1.84, "optB88-vdW": -1.62, "RPBE": -1.57}}, "rise_of_the_top_from_the_clean_face_eV": {"rev-vdW-DF2": 1.74, "r²SCAN+rVV10": 1.78, "optB88-vdW": 1.72, "RPBE": 1.81, "range": "0.09 eV, 5% of their mean size (0.06 eV without RPBE)", "signs": "agree"}, "rates": {"about": "By transition-state theory, at kT/h over the highest in free energy of the top and the two sides, with no tunnelling, diffusion or count of equivalent paths. Where two fragments meet, a constant is per site, and is to be multiplied by both coverages. The adsorbate's atoms vibrate harmonically on a rigid slab, with imaginary modes and those under 50 cm⁻¹ raised to that, which understates the entropy of what is loosely bound. They leave out the layer's own vibrations and the entropy of its arrangements.", "°C": [200, 300, 400], "forward": {"rev-vdW-DF2_zero_point_change_to_the_top_eV": -0.04, "rev-vdW-DF2_prefactor_over_the_top_at_300_°C_per_s": "2.2e+12", "log10_rate_constant_per_s": {"rev-vdW-DF2": [9.0, 9.6, 10.0], "r²SCAN+rVV10": [8.7, 9.3, 9.8], "optB88-vdW": [9.2, 9.8, 10.2], "RPBE": [9.2, 9.7, 10.1], "range": [0.5, 0.5, 0.4], "range_without_RPBE": [0.5, 0.5, 0.4]}}, "backward": {"rev-vdW-DF2_zero_point_change_to_the_top_eV": -0.16, "rev-vdW-DF2_prefactor_over_the_top_at_300_°C_per_s": "6.1e+12", "log10_rate_constant_per_s": {"rev-vdW-DF2": [-1.7, 0.9, 2.7], "r²SCAN+rVV10": [-3.7, -0.8, 1.2], "optB88-vdW": [-1.2, 1.2, 3.0], "RPBE": [-1.4, 1.1, 2.9], "range": [2.5, 2.0, 1.8], "range_without_RPBE": [2.5, 2.0, 1.8]}}}, "in_rev-vdW-DF2": {"apart": {"HI*": "I to 1 Ru", "O*": "O to 3 Ru", "I*": "I to 3 Ru", "OH*": "O to 2 Ru"}, "along_the_path": {"before": {"eV_against_the_top_on_the_structures_mesh": -0.05, "parting_I1–H2_Å": 1.64, "forming_H2–O3_Å": 2.16, "bonded": "O to 3 Ru"}, "top": {"eV_against_the_top_on_the_structures_mesh": 0.0, "parting_I1–H2_Å": 1.71, "forming_H2–O3_Å": 1.57, "bonded": "I to 1 Ru; O to 3 Ru"}, "after": {"eV_against_the_top_on_the_structures_mesh": -0.46, "parting_I1–H2_Å": 2.55, "forming_H2–O3_Å": 1.0, "bonded": "I to 1 Ru; O to 3 Ru"}}, "at_the_top": {"bonds_to_the_slab_Å": {"I1–Ru(s)": [3.22], "O3–Ru(s)": [2.05, 2.05, 2.06]}, "own_bonds_Å": {"I1–H2": 1.71}, "bader_charge_e": -0.58, "bader_charges_e": {"I1": 0.08, "H2": 0.16, "O3": -0.83}, "work_function_eV": {"the_layer_alone": 6.48, "with_it": 6.08}, "wavenumbers_cm-1": "114i 37 60 186 335 455 521 592 1426", "to_the_nearest_spectators_Å": ["I1–O(l) 3.03", "O3–O(l) 3.04", "I1–O(l) 3.09"], "structure_Å": "I1 0.00 0.00 3.17; H2 1.21 1.05 2.58; O3 1.98 1.73 1.39; Ru(s) -0.67 0.13 0.02; Ru(s) 1.98 0.29 -0.07; Ru(s) 0.73 2.49 -0.05; Ru(s) 3.26 2.47 -0.05; O(l) -2.05 0.95 1.15; O(l) 4.59 3.28 1.18; O(l) 1.95 -1.28 1.14"}}, "doubts": ["Some of these results are doubtful; see the notes after them."], "notes_on_the_results": {"doubts": ["In rev-vdW-DF2 2 of 3 starts of HI* on the clean face didn't stay as they were. The lowest of those became H* + I*, 2.30 eV below the given state, which may be short-lived."]}, "run_times": ["a search for a fragment's layers with the learned potential PET-MAD (82 atoms): 707 s on 16 vCPUs (AMD EPYC).", "anneals by molecular dynamics, and relaxations with a learned potential, and not DFT (76 atoms): 113 s on one shared H100.", "relaxations with a learned potential, and not DFT (76 atoms): 1 s on one shared H100.", "rev-vdW-DF2 relaxation of a slab in our DFT code, 4 runs (76 atoms): 34 to 38 s each on 16 vCPUs (AMD EPYC).", "rev-vdW-DF2 single point on a slab in our DFT code, with a search for lower electronic states, 3 runs (76 to 79 atoms): 17 to 541 s each on 16 vCPUs (AMD EPYC).", "a search for a fragment's poses with the learned potential PET-MAD (66 atoms): 152 s on 16 vCPUs (AMD EPYC).", "a search for a step's saddles with the learned potential PET-MAD, 2 runs (67 to 79 atoms): 498 to 1,208 s each on 16 vCPUs (AMD EPYC).", "a search for a fragment's poses among spectators with the learned potential PET-MAD (78 atoms): 387 s on 16 vCPUs (Intel Xeon).", "rev-vdW-DF2 search for a saddle and its ends in our DFT code, with the learned potential PET-MAD choosing the steps (79 atoms): 867 s on 16 vCPUs (Intel Xeon).", "r²SCAN+rVV10 single point on a slab in our DFT code, with a search for lower electronic states, 2 runs (76 to 79 atoms): 132 to 288 s each on 16 vCPUs (AMD EPYC, Intel Xeon).", "optB88-vdW single point on a slab in our DFT code, with a search for lower electronic states, 2 runs (76 to 79 atoms): 44 to 74 s each on 16 vCPUs (AMD EPYC, Intel Xeon).", "RPBE single point on a slab in our DFT code, with a search for lower electronic states, 2 runs (76 to 79 atoms): 33 to 66 s each on 16 vCPUs (AMD EPYC).", "rev-vdW-DF2 force constants of an adsorbate by finite differences in our DFT code (79 atoms): 337 s on 16 vCPUs (Intel Xeon)."]}